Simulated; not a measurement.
{"material": "amorphous Si₉₄Al₆ oxynitride with 81% N", "family": "silicate glasses and oxynitrides", "design": {"base": "Si", "second": "Al", "second_percent": 6, "third": null, "third_percent": 0, "fourth": null, "fourth_percent": 0, "nitrogen": 81}, "nominal_atomic_percent": {"Al": 2.5, "N": 47.28, "O": 11.09, "Si": 39.13}, "method": "One cell of this glass, which learned potentials quenched from the melt and DFT then relaxed. One cell's values scatter about the glass's. Springs kept the hot anions from pairing. So fast a quench leaves more disorder than a real glass has, and the composition may really crystallise or unmix. VASP then calculated the cells in r²SCAN+rVV10 at one k-point, without spin. A cell counts as relaxed if no force is over 0.15 eV/Å. A learned potential proposes how the ions follow a strain or a field, and directions in which it slides are pinned. That can leave one cell's modulus a fifth too high. The moduli are Voigt's averages, an upper bound. Neighbours are counted within 1.32 times the cation's usual distance to its three nearest anions, and their means are over the cations. The mean bond length averages each kind of bond's median. The formation energy is from the elements' crystals and molecules, whose runs had their own cutoff and k-meshes, with no correction. The electrons' responses are plain r²SCAN's. The spectrum is of independent electrons on a finer mesh, with the empty bands raised by HSE06's shift. Tauc's line is fitted where α is 30,000 to 200,000 per cm, and no gap is given where it ends well below the cells' lowest transitions. The index is at 633 nm, from ε∞ in a finite field, with that spectrum's dispersion.", "check_against_measurements": {"summary": "Against measurements on dense films and bulk glasses of oxides and oxynitrides, this method's mean error, and its root-mean-square error in a change, were: density 1% low and 5% (45 cases); Young's modulus 18% low and 21% (29 cases); index 1% high and 3% (34 cases); dielectric constant κ 3% low and 37% (76 cases); Tauc gap 13% low and 23% (31 cases, and 1 with no value). Over amorphous materials of all sorts, they were 1% high and 2% for 50 bond lengths, and 1% high and 13% for 53 coordination numbers. No formation energy or thermal conductivity was compared.", "properties": {"density": {"bar": "met", "least_change_taken_as_resolved": "12%"}, "Young's modulus": {"bar": "missed, with an error in a change of 21% (23% among films), against a bar of 11% and 64% for predicting no change", "least_change_taken_as_resolved": "26%"}, "refractive index": {"bar": "missed, with an error in a change of 4.1% among films, against a bar of 3.5% and 19% for predicting no change", "least_change_taken_as_resolved": "7%"}, "dielectric constant κ": {"bar": "missed, with an error in a change of 37% (45% among films), against a bar of 15% and 90% for predicting no change", "least_change_taken_as_resolved": "45%"}, "Tauc gap": {"bar": "missed, with an error in a change of 23%, against a bar of 9% and 39% for predicting no change", "least_change_taken_as_resolved": "26%"}, "mean bond length": {"bar": "missed, with an error in a change of 2.7% among films, against a bar of 2% and 22% for predicting no change", "least_change_taken_as_resolved": "4%"}, "mean coordination number": {"bar": "missed, with an error in a change of 13% (15% among films), against a bar of 10% and 69% for predicting no change", "least_change_taken_as_resolved": "17%"}}}, "atoms_in_the_cell": {"Al": 2, "N": 48, "O": 11, "Si": 40}, "density_g_per_cm3": 2.833, "youngs_modulus_gpa": 210.589, "mean_coordination": 4.048, "mean_bond_length_angstrom": 1.733, "formation_energy_ev_per_atom": -1.356, "static_dielectric_constant": 7.0, "refractive_index": 1.911, "tauc_gap_ev": 4.757, "bulk_modulus_gpa": 142.084, "shear_modulus_gpa": 84.035, "electronic_dielectric_constant": 3.559, "hse06_gap_between_levels_at_gamma_ev": 3.411, "failures": [], "structure_from_the_learned_potential": {"cubic_cell_side_angstrom": 10.599, "positions_angstrom": {"Al": [[4.157, 7.118, 3.02], [6.566, 7.612, 8.252]], "N": [[0.137, 6.489, 2.94], [4.639, 2.166, 9.875], [5.671, 1.515, 7.205], [5.36, 8.285, 2.36], [10.155, 0.034, 4.508], [7.097, 2.393, 9.643], [7.573, 6.729, 2.752], [3.433, 8.976, 0.59], [10.475, 1.14, 9.654], [3.031, 3.507, 1.167], [3.27, 2.754, 6.055], [9.67, 8.678, 2.631], [0.826, 9.425, 9.15], [2.914, 6.514, 1.752], [2.5, 3.926, 8.911], [9.024, 2.292, 6.209], [9.082, 6.905, 0.544], [2.08, 0.794, 0.567], [2.193, 8.269, 6.982], [8.233, 1.389, 3.478], [0.999, 2.988, 6.736], [4.173, 0.188, 2.091], [4.982, 5.363, 2.727], [6.502, 7.764, 10.128], [8.913, 9.321, 9.871], [7.518, 9.698, 3.148], [3.17, 5.522, 7.064], [5.434, 4.305, 5.435], [7.08, 3.983, 3.125], [3.765, 7.307, 4.86], [6.754, 9.462, 8.173], [4.348, 2.838, 3.539], [5.258, 3.921, 7.783], [2.116, 0.238, 5.58], [4.664, 9.573, 6.422], [0.893, 8.045, 0.76], [1.712, 9.543, 2.935], [1.886, 1.728, 3.316], [10.477, 7.026, 8.775], [6.136, 1.976, 1.765], [7.509, 10.59, 5.801], [6.141, 10.355, 0.194], [8.653, 2.734, 1.04], [2.52, 7.034, 9.411], [5.493, 6.865, 7.024], [7.095, 5.036, 0.469], [2.289, 4.529, 3.629], [2.447, 0.578, 8.032]], "O": [[9.716, 10.442, 7.277], [10.363, 4.247, 4.648], [5.57, 0.824, 4.267], [9.194, 4.379, 9.487], [6.368, 7.991, 4.837], [7.926, 6.334, 8.662], [4.283, 5.102, 10.039], [9.764, 4.949, 7.034], [0.509, 2.816, 1.115], [1.214, 6.285, 5.373], [9.909, 0.439, 1.66]], "Si": [[6.201, 10.454, 6.915], [10.091, 8.015, 10.29], [2.952, 9.861, 6.777], [1.506, 0.415, 9.558], [1.332, 7.926, 8.45], [9.885, 10.307, 8.863], [6.78, 8.202, 3.261], [2.508, 7.547, 0.464], [3.667, 3.517, 10.174], [10.027, 3.55, 6.136], [8.018, 3.675, 10.391], [4.992, 9.478, 1.217], [9.992, 1.713, 0.666], [6.73, 5.34, 2.131], [7.154, 9.351, 9.835], [4.97, 1.408, 2.861], [7.607, 6.537, 10.396], [9.166, 10.341, 2.989], [2.786, 2.954, 4.178], [3.15, 5.57, 8.942], [2.552, 6.913, 5.965], [0.763, 5.378, 4.061], [5.04, 5.281, 6.794], [9.472, 5.64, 8.448], [1.211, 0.194, 4.101], [9.192, 7.074, 2.282], [6.009, 1.488, 0.175], [0.663, 8.208, 2.457], [7.119, 0.356, 4.212], [3.232, 4.907, 2.172], [2.374, 3.885, 7.212], [7.667, 2.512, 2.419], [1.978, 1.542, 6.67], [2.681, 10.154, 1.594], [5.502, 4.083, 3.78], [5.054, 8.006, 5.761], [5.77, 2.542, 8.603], [5.042, 2.862, 6.356], [9.144, 0.668, 5.937], [1.908, 2.216, 1.579]]}}, "structure_relaxed_by_dft": {"cubic_cell_side_angstrom": 10.589, "positions_angstrom": {"Al": [[4.139, 7.118, 3.014], [6.576, 7.605, 8.241]], "N": [[0.135, 6.477, 2.937], [4.638, 2.166, 9.867], [5.669, 1.517, 7.193], [5.354, 8.267, 2.351], [10.149, 0.039, 4.499], [7.098, 2.389, 9.635], [7.559, 6.722, 2.74], [3.442, 8.963, 0.583], [10.463, 1.143, 9.646], [3.032, 3.498, 1.174], [3.272, 2.749, 6.047], [9.663, 8.667, 2.641], [0.827, 9.418, 9.142], [2.897, 6.505, 1.75], [2.497, 3.921, 8.895], [9.0, 2.285, 6.229], [9.076, 6.906, 0.545], [2.067, 0.789, 0.575], [2.194, 8.256, 6.974], [8.232, 1.381, 3.48], [1.003, 2.993, 6.7], [4.178, 0.184, 2.081], [4.966, 5.357, 2.718], [6.505, 7.759, 10.113], [8.902, 9.321, 9.862], [7.511, 9.687, 3.125], [3.165, 5.519, 7.052], [5.41, 4.311, 5.426], [7.075, 3.985, 3.128], [3.76, 7.299, 4.852], [6.742, 9.457, 8.161], [4.343, 2.835, 3.544], [5.263, 3.92, 7.771], [2.114, 0.234, 5.577], [4.658, 9.568, 6.415], [0.899, 8.057, 0.761], [1.72, 9.525, 2.939], [1.883, 1.724, 3.32], [10.461, 7.026, 8.768], [6.138, 1.976, 1.77], [7.504, 10.566, 5.79], [6.136, 10.346, 0.193], [8.647, 2.736, 1.046], [2.512, 7.022, 9.398], [5.491, 6.867, 7.021], [7.092, 5.026, 0.468], [2.278, 4.524, 3.634], [2.446, 0.576, 8.025]], "O": [[9.716, 10.429, 7.265], [10.339, 4.229, 4.638], [5.566, 0.821, 4.265], [9.194, 4.379, 9.485], [6.36, 7.989, 4.827], [7.917, 6.322, 8.648], [4.282, 5.091, 10.035], [9.741, 4.943, 7.023], [0.513, 2.827, 1.11], [1.205, 6.267, 5.374], [9.91, 0.444, 1.656]], "Si": [[6.194, 10.446, 6.901], [10.083, 8.024, 10.29], [2.949, 9.848, 6.773], [1.506, 0.419, 9.554], [1.326, 7.922, 8.438], [9.876, 10.303, 8.852], [6.772, 8.194, 3.253], [2.505, 7.542, 0.46], [3.653, 3.506, 10.168], [10.006, 3.54, 6.132], [8.016, 3.667, 10.381], [4.997, 9.463, 1.211], [9.983, 1.721, 0.662], [6.716, 5.334, 2.127], [7.143, 9.348, 9.818], [4.965, 1.407, 2.858], [7.602, 6.528, 10.392], [9.161, 10.337, 2.983], [2.78, 2.951, 4.183], [3.146, 5.562, 8.936], [2.546, 6.903, 5.955], [0.753, 5.363, 4.057], [5.045, 5.282, 6.786], [9.464, 5.635, 8.438], [1.215, 0.19, 4.097], [9.18, 7.066, 2.284], [6.0, 1.49, 0.184], [0.666, 8.196, 2.463], [7.112, 0.345, 4.203], [3.221, 4.9, 2.175], [2.376, 3.886, 7.196], [7.668, 2.513, 2.431], [1.976, 1.538, 6.663], [2.683, 10.138, 1.591], [5.495, 4.079, 3.777], [5.048, 7.999, 5.757], [5.771, 2.544, 8.593], [5.034, 2.853, 6.34], [9.134, 0.666, 5.929], [1.903, 2.213, 1.588]]}}, "run_times": ["melt and quench on the learned potential PET-MAD-S 1.6 (with VASP's single points, to correct its pressure), 6 runs (96 to 103 atoms): 6,168 to 6,521 s each on 4 vCPUs (AMD EPYC).", "r²SCAN+rVV10 relaxation in VASP, 6 runs (96 to 103 atoms): 171 to 472 s each on 16 vCPUs (AMD EPYC, Intel Xeon).", "r²SCAN response to a field in VASP, 4 runs (96 to 103 atoms): 891 to 1,230 s each on 16 vCPUs (AMD EPYC).", "r²SCAN+rVV10 force constants in VASP, 4 runs (96 to 103 atoms): 361 to 569 s each on 16 vCPUs (AMD EPYC, Intel Xeon).", "r²SCAN+rVV10 elastic constants in VASP, 6 runs (96 to 103 atoms): 626 to 773 s each on 16 vCPUs (AMD EPYC, Intel Xeon).", "HSE06 levels in VASP, 4 runs (96 to 103 atoms): 86 to 145 s each on 16 vCPUs (AMD EPYC, Intel Xeon).", "r²SCAN optical spectrum in VASP, 4 runs (96 to 103 atoms): 323 to 638 s each on 16 vCPUs (AMD EPYC, Intel Xeon)."]}